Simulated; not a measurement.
{"material": "amorphous TeO₂", "defect": "W in place of Te", "method": "These results are calculated by density functional theory, in the hybrid HSE06 unless a key names another functional. The film is modelled by 6 periodic cells, with no surface, which were chosen from 8 for a low energy and a wide gap. First the learned potential PET-MAD-S 1.6 quenched them from the melt at about 50 K/ps, with springs to keep hot anions from pairing. r²SCAN then aged each by keeping whichever of over 100 local disturbances lowered it, and r²SCAN+rVV10 relaxed it to zero stress. Plain r²SCAN then relaxed its atoms once more. Each site is a random Te atom of a cell. The film only relaxes about the defect, and isn't melted or annealed with it, so an impurity that was there during growth may be bonded otherwise. Our plane-wave PAW DFT code relaxed each charge at fixed volume and spin, first in r²SCAN (500 eV) from distorted starts and from the neighbouring charges' structures, and then in HSE06 (450 eV) from the best of those, at Γ. Spin–orbit coupling and zero-point motion are left out. Charged cells have Kumagai and Oba's correction, and vertical levels that of Gake et al., both in our own code, with the film's dielectric constants from perturbation theory in r²SCAN, at Γ in one to three of its cells.", "known_error": "In our tests, mostly on vacancies, H and main-group guests in oxides and nitrides, a site's thermodynamic level in HSE06 moved by 0.05 eV in VASP at the same structures (root mean square), by 0.2 in a cell four times as large, and by 0.2 with 60% more starts, which moved a mean of six sites by 0.1. Most hardly moved, and a few by 1 eV or more. Those starts moved HSE06's vertical levels by 0.4 eV, and formation energies in both HSE06 and r²SCAN by 0.2, apart from two sites in Si₃N₄. Where we compared them, HSE06's gaps of such cells lay from about 1.5 eV under measured ones (SiO₂ and AlN) to about 1 over (Nb₂O₅), so whether a level near an edge is in a real film's gap isn't settled.", "check_against_measurements": "In HSE06, eleven vertical levels in amorphous oxides were 0.9 eV from measured absorption, photoemission and detrapping energies (root mean square), which misses our bar of 0.6, though an absorption also has the attraction that these leave out. The error in a change was 1.2 eV, against 2.1 for predicting none. HSE06's thermodynamic levels in two silicate glasses failed against redox potentials in melts: under 80% of pairs were in order, and changes were worse than predicting none. A melt compensates each charge and these cells don't, and the errors follow the defect's charge, by about 1 eV for each unit.", "definitions": "A level is the Fermi level at which two relaxed charges are equal in energy, whatever barrier lies between them. A vertical level keeps the atoms of its first charge, and has no attraction between electron and hole. Each method's edges are its own highest filled and lowest empty levels of the same cell with nothing added. They can be tail states, and they and the film's own traps can lie on the miscoordinated atoms that a fast quench leaves. U is the level at which a charge gains an electron less that at which it loses one. It is given only at sites where every carrier is on or beside the defect, and the spin on the W changes in both steps with no bond between anions made or broken, so its mean needn't be the difference of the mean levels. A carrier counts as spread if under about half of it lies in a sphere of 15 atoms' volume. So small a cell can't hold a shallow, hydrogen-like state. A state with no unpaired electron is spin-restricted. Each method has its own state of each charge, which is the lowest that it found, except that one with a spread carrier has to be 0.7 eV lower to count, and one with a carrier trapped elsewhere 0.5 eV. Charges that weren't tried can be lower, as the film itself can trap further carriers. A bond is any contact within 0.45 Å of the covalent radii's sum that no third atom bridges at over 80°. Formation energies have the Fermi level at the method's own valence edge, and exchange atoms with bcc W and trigonal Te. They leave out what the glass itself gained, where undoing the defect shows a gain. If the W held all the change, its formal valence would be the charge plus 4. An atom's spin or share is that in its Voronoi cell.", "charges_tried": ["+2", "+1", "0", "−1"], "site": "6 of 6", "place_angstrom": [1.27, 9.33, 8.45], "bonds_of_the_Te_that_was_there_in_r2scan": "O at 1.88, O at 1.91, O at 1.92, O at 2.42 Å", "the_host_cells_atoms_by_number_of_bonds_in_r2scan": {"O": {"1": 6, "2": 59, "3": 3}, "Te": {"3": 7, "4": 23, "5": 4}}, "structure_before_relaxing_made_from_the_r2scan_host": {"lattice_angstrom": [[11.893, 0.335, 0.009], [0.335, 11.0, 0.235], [0.012, 0.231, 12.333]], "positions_angstrom": {"O1": [7.55, 8.55, 1.08], "O2": [6.77, 0.76, 7.57], "O3": [0.49, 6.57, 5.17], "O4": [11.77, 10.83, 11.58], "O5": [7.14, 11.31, 1.65], "O6": [11.79, 1.25, 8.59], "O7": [9.92, 4.62, 5.18], "O8": [5.36, 3.52, 10.26], "O9": [9.12, 1.61, 8.93], "O10": [6.45, 7.18, 3.12], "O11": [2.31, 1.28, 10.06], "O12": [8.0, 2.45, 2.32], "O13": [5.99, 5.73, 5.47], "O14": [1.18, 7.8, 7.3], "O15": [2.62, 2.95, 5.1], "O16": [5.87, 5.89, 0.74], "O17": [2.37, 4.57, 7.22], "O18": [4.67, 8.47, 11.64], "O19": [0.33, 5.23, 8.66], "O20": [9.49, 1.94, 4.45], "O21": [5.15, 10.5, 9.87], "O22": [4.75, 3.03, 7.01], "O23": [12.02, 5.08, 3.08], "O24": [9.6, 10.71, 3.03], "O25": [7.17, 8.66, 9.95], "O26": [8.67, 8.79, 7.75], "O27": [10.53, 3.58, 7.85], "O28": [7.69, 4.19, 4.2], "O29": [2.49, 6.7, 11.8], "O30": [4.27, 6.38, 3.49], "O31": [3.87, 4.59, 1.78], "O32": [3.88, 9.08, 4.12], "O33": [2.95, 2.08, 1.41], "O34": [7.34, 9.42, 3.81], "O35": [8.97, 10.5, 5.77], "O36": [11.97, 7.04, 1.03], "O37": [1.68, 7.37, 3.15], "O38": [3.4, 7.02, 5.8], "O39": [10.39, 8.61, 10.47], "O40": [5.71, 2.93, 1.18], "O41": [11.02, 10.19, 7.47], "O42": [11.5, 9.58, 4.54], "O43": [5.98, 11.1, 5.32], "O44": [7.02, 6.63, 7.92], "O45": [2.05, 9.34, 12.25], "O46": [8.48, 6.97, 4.86], "O47": [4.93, 9.66, 1.68], "O48": [6.75, 1.27, 10.22], "O49": [10.68, 5.1, 12.23], "O50": [0.17, 1.71, 5.9], "O51": [1.97, 10.31, 7.0], "O52": [6.76, 5.85, 10.38], "O53": [2.38, 4.11, 10.01], "O54": [2.14, 0.41, 4.41], "O55": [8.4, 6.03, 1.86], "O56": [5.5, 9.28, 7.5], "O57": [9.94, 6.26, 7.27], "O58": [1.45, 4.14, 0.64], "O59": [4.45, 5.66, 8.64], "O60": [4.56, 1.49, 11.74], "O61": [11.83, 10.4, 1.81], "O62": [11.96, 3.03, 10.88], "O63": [12.06, 2.37, 2.12], "O64": [8.02, 4.12, -0.04], "O65": [9.77, 2.14, 0.13], "O66": [2.4, 10.34, 2.27], "O67": [8.94, 10.88, 11.44], "O68": [3.01, 8.86, 9.11], "Te69": [5.48, 11.16, 7.09], "Te70": [7.69, 6.2, 12.4], "Te71": [3.32, 7.79, 0.53], "Te72": [5.19, 7.44, 4.88], "Te73": [11.39, 11.17, 3.56], "Te74": [8.03, 11.14, 4.19], "Te75": [7.47, 2.13, 0.58], "Te76": [11.85, 6.94, 3.16], "Te77": [4.01, 3.16, 0.29], "Te78": [0.59, 5.75, 12.0], "Te79": [1.16, 2.48, 9.3], "Te80": [8.04, 5.36, 5.77], "Te81": [1.28, 10.76, 0.58], "Te82": [9.39, 3.54, 3.5], "Te83": [11.35, 5.13, 6.92], "Te84": [6.1, 4.81, 8.95], "Te85": [4.83, 1.62, 9.88], "Te86": [1.46, 3.27, 2.43], "Te87": [3.81, 4.18, 5.95], "Te88": [10.31, 9.65, 11.97], "Te89": [10.04, 9.01, 6.4], "Te90": [10.11, 3.62, 11.16], "Te91": [8.23, 7.83, 2.92], "Te92": [1.81, 8.01, 5.26], "Te93": [4.98, 8.68, 9.41], "Te94": [2.32, 5.6, 8.85], "Te95": [10.45, 1.68, 7.33], "Te96": [3.95, 10.72, 3.24], "Te97": [8.3, 7.42, 9.07], "Te98": [8.28, 11.15, 9.47], "Te99": [6.38, 9.96, 0.51], "Te100": [1.98, 1.24, 6.09], "Te101": [5.51, 5.2, 2.56], "W102": [1.27, 9.33, 8.45]}}, "gap_in_hse06_ev": 3.91, "gap_in_r2scan_ev": 3.09, "levels": [{"charges": "+2/+1", "above_valence_edge_in_hse06_ev": 2.75, "below_conduction_edge_in_hse06_ev": 1.16, "above_valence_edge_in_r2scan_ev": 2.39}, {"charges": "+1/0", "above_valence_edge_in_hse06_ev": 2.93, "below_conduction_edge_in_hse06_ev": 0.98, "above_valence_edge_in_r2scan_ev": 2.39, "notes_on_hse06": ["Here neither charge is the lowest anywhere in the gap.", "Here a carrier lies mainly on the film's atoms beyond the defect's first neighbours at charge 0, in a trap that the film has anyway or that the defect made."]}, {"charges": "0/−1", "above_valence_edge_in_hse06_ev": 1.92, "below_conduction_edge_in_hse06_ev": 1.99, "above_valence_edge_in_r2scan_ev": 1.48, "notes_on_hse06": ["Here a carrier lies mainly on the film's atoms beyond the defect's first neighbours at charge 0 and −1, in a trap that the film has anyway or that the defect made."]}, {"charges": "+1/−1", "above_valence_edge_in_hse06_ev": 2.42, "below_conduction_edge_in_hse06_ev": 1.48, "above_valence_edge_in_r2scan_ev": 1.94, "notes_on_hse06": ["Here a carrier lies mainly on the film's atoms beyond the defect's first neighbours at charge −1, in a trap that the film has anyway or that the defect made."]}, {"charges": "+2/−1", "above_valence_edge_in_hse06_ev": 2.53, "below_conduction_edge_in_hse06_ev": 1.38, "above_valence_edge_in_r2scan_ev": 2.09, "notes_on_hse06": ["Here a carrier lies mainly on the film's atoms beyond the defect's first neighbours at charge −1, in a trap that the film has anyway or that the defect made."]}], "vertical_levels": [{"from_charge": "+2", "to_charge": "+1", "above_valence_edge_in_hse06_ev": 3.88, "below_conduction_edge_in_hse06_ev": 0.03}, {"from_charge": "+1", "to_charge": "+2", "above_valence_edge_in_hse06_ev": 1.72, "below_conduction_edge_in_hse06_ev": 2.19}], "states_in_hse06": [{"charge": "+2", "unpaired_electrons": 0, "lowest_of_the_charges_tried_at_fermi_levels": "below 2.53 eV", "formation_energy_in_r2scan_ev": -8.44, "correction_included_in_hse06_ev": 0.18, "bonds_of_the_added_W": "O at 1.75, O at 1.76, O at 1.89, O at 2.02, O at 2.07, O at 2.17 Å", "unpaired_electrons_tried_in_either_method": [0], "starts": {"HSE06": 1, "r²SCAN": 12}, "largest_force_ev_per_angstrom": 0.016, "relaxed_positions_of_atoms_that_moved_over_0.15_angstrom": {"O1": [7.65, 8.49, 1.2], "O2": [6.56, 1.72, 7.68], "O3": [1.12, 6.53, 4.7], "O4": [11.87, 11.12, 11.57], "O6": [12.47, 0.71, 8.67], "O7": [10.15, 4.15, 5.34], "O9": [9.13, 2.03, 9.14], "O11": [2.53, 1.61, 10.44], "O12": [8.15, 2.52, 2.15], "O14": [1.01, 7.93, 7.09], "O15": [2.66, 3.05, 5.23], "O17": [2.04, 4.92, 7.31], "O18": [4.49, 8.07, 11.29], "O19": [0.11, 5.57, 8.86], "O20": [9.48, 2.0, 4.3], "O21": [4.75, 10.51, 10.29], "O22": [4.4, 3.52, 7.27], "O24": [9.68, 10.48, 3.0], "O25": [6.71, 8.75, 9.56], "O26": [8.78, 8.98, 7.82], "O27": [11.24, 3.68, 7.57], "O29": [2.17, 6.57, 11.78], "O30": [4.23, 6.52, 3.57], "O32": [4.11, 9.18, 4.18], "O34": [7.43, 9.31, 3.92], "O35": [9.25, 10.62, 5.65], "O36": [11.5, 6.7, 0.86], "O37": [1.82, 7.1, 2.17], "O38": [3.53, 7.32, 6.0], "O39": [11.64, 9.14, 9.6], "O41": [11.14, 10.32, 7.35], "O42": [11.63, 9.37, 4.49], "O43": [6.64, 11.09, 5.61], "O44": [7.02, 6.9, 7.42], "O45": [1.95, 9.22, 12.31], "O46": [8.52, 6.79, 4.95], "O48": [6.74, 0.97, 10.24], "O49": [10.53, 4.68, 12.15], "O50": [0.1, 1.6, 5.4], "O51": [2.01, 10.24, 6.8], "O52": [6.78, 6.01, 9.98], "O53": [2.16, 4.21, 9.97], "O54": [2.37, 0.58, 4.33], "O56": [4.4, 11.75, 6.86], "O57": [9.53, 5.98, 7.67], "O58": [1.36, 3.94, 0.67], "O59": [4.22, 5.83, 8.88], "O60": [4.78, 1.53, 11.83], "O61": [11.94, 10.23, 1.76], "O62": [11.82, 2.86, 10.61], "O63": [12.04, 2.14, 1.98], "O64": [7.78, 4.13, -0.2], "O65": [9.41, 1.99, -0.34], "O66": [2.5, 10.24, 2.33], "O67": [9.27, 10.42, 10.64], "O68": [2.38, 9.08, 9.27], "Te69": [5.94, 12.69, 6.33], "Te71": [3.02, 7.5, 0.57], "Te72": [5.16, 7.6, 4.9], "Te73": [11.44, 10.93, 3.49], "Te75": [7.4, 2.23, 0.47], "Te76": [12.06, 6.89, 2.87], "Te78": [0.29, 5.36, 11.97], "Te79": [1.35, 2.45, 9.33], "Te80": [7.69, 5.46, 5.98], "Te81": [1.4, 10.71, 0.66], "Te82": [9.25, 3.66, 3.39], "Te83": [11.25, 5.55, 7.15], "Te84": [5.79, 4.77, 8.9], "Te85": [4.81, 1.45, 9.95], "Te86": [1.36, 3.08, 2.43], "Te87": [3.45, 4.53, 6.04], "Te88": [10.85, 9.61, 11.22], "Te90": [9.95, 3.44, 10.73], "Te92": [1.84, 8.16, 5.4], "Te93": [4.72, 8.77, 9.6], "Te94": [2.14, 5.84, 9.02], "Te95": [10.39, 2.45, 6.19], "Te97": [8.01, 7.47, 8.91], "Te98": [8.39, 11.56, 9.16], "Te99": [6.5, 9.91, 0.59], "Te100": [2.12, 1.17, 6.07], "W102": [1.05, 9.71, 8.33]}}, {"charge": "+1", "unpaired_electrons": 1, "carriers": "on or beside the defect", "formation_energy_in_r2scan_ev": -6.05, "correction_included_in_hse06_ev": 0.01, "bonds_of_the_added_W": "O at 1.74, O at 1.95, O at 1.96, O at 2.07, O at 2.08, O at 2.10 Å", "atoms_with_most_spin": [{"atom": "W102", "spin": 0.71}], "unpaired_electrons_tried_in_either_method": [1], "starts": {"HSE06": 1, "r²SCAN": 17}, "largest_force_ev_per_angstrom": 0.033, "relaxed_positions_of_atoms_that_moved_over_0.15_angstrom": {"O1": [7.68, 8.49, 1.15], "O2": [6.57, 1.7, 7.65], "O3": [1.12, 6.57, 4.68], "O4": [11.86, 11.11, 11.59], "O5": [7.32, 11.26, 1.54], "O6": [12.34, 0.81, 8.64], "O7": [10.17, 4.12, 5.27], "O9": [9.07, 2.05, 9.15], "O11": [2.47, 1.4, 10.35], "O12": [8.13, 2.53, 2.11], "O14": [1.01, 7.99, 7.02], "O15": [2.8, 3.09, 5.14], "O17": [2.07, 4.82, 7.32], "O18": [4.51, 8.06, 11.26], "O19": [0.14, 5.53, 8.87], "O20": [9.47, 1.97, 4.26], "O21": [4.78, 10.48, 10.24], "O22": [4.48, 3.47, 7.24], "O24": [9.7, 10.47, 2.97], "O25": [6.71, 8.71, 9.53], "O26": [8.75, 8.98, 7.78], "O27": [11.21, 3.66, 7.56], "O29": [2.21, 6.56, 11.8], "O30": [4.25, 6.52, 3.55], "O32": [4.18, 9.21, 4.14], "O34": [7.44, 9.31, 3.88], "O35": [9.25, 10.62, 5.61], "O36": [11.54, 6.67, 0.84], "O37": [1.84, 7.13, 2.17], "O38": [3.55, 7.39, 5.97], "O39": [11.6, 9.12, 9.62], "O41": [11.12, 10.34, 7.34], "O42": [11.65, 9.39, 4.49], "O43": [6.66, 11.09, 5.57], "O44": [7.06, 6.87, 7.39], "O46": [8.55, 6.8, 4.9], "O48": [6.69, 0.96, 10.22], "O49": [10.6, 4.64, 12.13], "O50": [0.1, 1.58, 5.38], "O51": [2.05, 10.29, 6.73], "O52": [6.83, 5.98, 9.95], "O53": [2.23, 4.17, 10.04], "O54": [2.41, 0.6, 4.27], "O56": [4.42, 11.71, 6.82], "O57": [9.58, 6.02, 7.62], "O58": [1.4, 3.93, 0.67], "O59": [4.3, 5.79, 8.79], "O60": [4.71, 1.52, 11.81], "O61": [11.98, 10.22, 1.77], "O62": [11.79, 2.76, 10.59], "O63": [12.05, 2.16, 2.0], "O64": [7.82, 4.15, -0.22], "O65": [9.39, 1.99, -0.33], "O66": [2.56, 10.23, 2.28], "O67": [9.24, 10.45, 10.67], "O68": [2.39, 9.09, 9.27], "Te69": [5.94, 12.7, 6.31], "Te71": [3.04, 7.52, 0.58], "Te72": [5.19, 7.62, 4.87], "Te73": [11.44, 10.95, 3.47], "Te75": [7.41, 2.24, 0.42], "Te76": [12.07, 6.9, 2.85], "Te78": [0.35, 5.33, 11.94], "Te79": [1.22, 2.14, 9.22], "Te80": [7.73, 5.46, 5.93], "Te82": [9.27, 3.64, 3.35], "Te83": [11.31, 5.54, 7.16], "Te84": [5.86, 4.72, 8.88], "Te85": [4.74, 1.43, 9.93], "Te86": [1.39, 3.08, 2.44], "Te87": [3.5, 4.53, 6.06], "Te88": [10.82, 9.61, 11.22], "Te90": [9.98, 3.42, 10.72], "Te92": [1.86, 8.22, 5.32], "Te93": [4.71, 8.74, 9.57], "Te94": [2.21, 5.72, 9.07], "Te95": [10.4, 2.44, 6.16], "Te96": [4.11, 10.77, 3.12], "Te97": [8.03, 7.46, 8.88], "Te98": [8.36, 11.56, 9.17], "Te99": [6.54, 9.91, 0.52], "Te100": [2.16, 1.15, 6.03], "W102": [1.06, 9.63, 8.28]}}, {"charge": "0", "unpaired_electrons": 2, "carriers": "some trapped elsewhere in the film", "formation_energy_in_r2scan_ev": -3.66, "bonds_of_the_added_W": "O at 1.74, O at 1.95, O at 1.96, O at 2.06, O at 2.08, O at 2.10 Å", "atoms_with_most_spin": [{"atom": "W102", "spin": 0.71}, {"atom": "Te101", "spin": 0.57, "from_the_added_atom_angstrom": 8.2, "bonds": "O at 1.91, O at 1.97 Å"}, {"atom": "O16", "spin": 0.1, "from_the_added_atom_angstrom": 7.5, "bonds": "Te at 1.82 Å"}], "other_minima": [{"uncorrected_energy_over_this_in_hse06_ev": 0.6, "unpaired_electrons": 2, "carriers": "on or beside the defect"}], "unpaired_electrons_tried_in_either_method": [0, 2], "starts": {"HSE06": 2, "r²SCAN": 23}, "largest_force_ev_per_angstrom": 0.014, "relaxed_positions_of_atoms_that_moved_over_0.15_angstrom": {"O2": [6.6, 1.75, 7.63], "O3": [1.17, 6.52, 4.74], "O4": [11.91, 11.03, 11.6], "O6": [12.31, 0.79, 8.66], "O7": [10.2, 4.16, 5.28], "O9": [9.07, 2.1, 9.15], "O11": [2.47, 1.37, 10.36], "O12": [8.16, 2.55, 2.13], "O14": [0.99, 7.96, 7.07], "O15": [2.68, 3.09, 5.22], "O16": [5.68, 5.76, 0.65], "O17": [2.07, 4.85, 7.36], "O18": [4.53, 8.09, 11.3], "O19": [0.15, 5.52, 8.93], "O20": [9.57, 2.02, 4.23], "O21": [4.8, 10.49, 10.21], "O22": [4.46, 3.48, 7.25], "O23": [12.12, 4.99, 3.01], "O24": [9.7, 10.52, 2.95], "O25": [6.7, 8.69, 9.53], "O26": [8.75, 9.0, 7.78], "O27": [11.24, 3.67, 7.56], "O29": [2.32, 6.47, 11.87], "O30": [4.21, 6.43, 3.74], "O31": [3.66, 4.51, 1.93], "O32": [4.18, 9.13, 4.11], "O33": [3.01, 1.95, 1.46], "O35": [9.25, 10.66, 5.62], "O36": [11.61, 6.65, 0.88], "O37": [1.91, 7.07, 2.22], "O38": [3.55, 7.41, 6.08], "O39": [11.56, 9.08, 9.63], "O40": [5.65, 2.96, 1.38], "O41": [11.13, 10.33, 7.34], "O42": [11.59, 9.35, 4.5], "O43": [6.64, 11.12, 5.57], "O44": [7.1, 6.87, 7.39], "O45": [2.04, 9.14, 12.36], "O46": [8.57, 6.76, 4.91], "O48": [6.7, 0.98, 10.2], "O49": [10.65, 4.61, 12.19], "O50": [0.14, 1.58, 5.4], "O51": [2.05, 10.26, 6.78], "O52": [6.89, 5.94, 9.91], "O54": [2.46, 0.59, 4.34], "O55": [8.26, 5.98, 1.83], "O56": [4.44, 11.74, 6.89], "O57": [9.61, 6.03, 7.67], "O58": [1.42, 3.86, 0.68], "O59": [4.32, 5.8, 8.84], "O60": [4.73, 1.53, 11.8], "O61": [11.98, 10.15, 1.78], "O62": [11.77, 2.73, 10.61], "O63": [12.05, 2.08, 1.96], "O64": [7.85, 4.14, -0.19], "O65": [9.38, 1.99, -0.33], "O66": [2.5, 10.23, 2.39], "O67": [9.25, 10.5, 10.66], "O68": [2.36, 9.07, 9.32], "Te69": [5.93, 12.71, 6.31], "Te70": [7.42, 6.2, 12.44], "Te71": [3.14, 7.44, 0.64], "Te72": [5.25, 7.59, 4.89], "Te73": [11.45, 10.91, 3.48], "Te75": [7.42, 2.3, 0.44], "Te76": [12.15, 6.86, 2.9], "Te78": [0.39, 5.31, 11.99], "Te79": [1.21, 2.11, 9.24], "Te80": [7.79, 5.45, 5.98], "Te81": [1.45, 10.62, 0.66], "Te82": [9.28, 3.68, 3.35], "Te83": [11.35, 5.56, 7.21], "Te84": [5.88, 4.71, 8.86], "Te85": [4.75, 1.46, 9.93], "Te86": [1.4, 2.99, 2.44], "Te87": [3.47, 4.53, 6.06], "Te88": [10.79, 9.59, 11.23], "Te90": [9.98, 3.45, 10.76], "Te92": [1.91, 8.17, 5.4], "Te93": [4.72, 8.74, 9.59], "Te94": [2.24, 5.7, 9.12], "Te95": [10.42, 2.47, 6.14], "Te96": [4.11, 10.73, 3.16], "Te97": [8.06, 7.47, 8.89], "Te98": [8.38, 11.6, 9.15], "Te100": [2.15, 1.13, 6.1], "Te101": [5.2, 4.89, 2.99], "W102": [1.05, 9.6, 8.31]}}, {"charge": "−1", "unpaired_electrons": 1, "carriers": "some trapped elsewhere in the film", "lowest_of_the_charges_tried_at_fermi_levels": "above 2.53 eV", "formation_energy_in_r2scan_ev": -2.18, "correction_included_in_hse06_ev": 0.1, "bonds_of_the_added_W": "O at 1.74, O at 1.95, O at 1.96, O at 2.04, O at 2.08, O at 2.12 Å", "shortest_new_or_shortened_unbridged_contacts_between_the_films_cations": ["Te87–Te101 at 2.99 Å"], "atoms_with_most_spin": [{"atom": "W102", "spin": 0.71}], "trapped_pairs": [{"what": "a pair of electrons", "mainly_on": [{"atom": "Te101", "share": 0.44, "from_the_added_atom_angstrom": 7.9, "bonds": "O at 1.98, O at 2.04, O at 2.26, Te at 2.99 Å"}, {"atom": "Te87", "share": 0.12, "from_the_added_atom_angstrom": 6.0, "bonds": "O at 1.86, O at 1.88, O at 2.05, Te at 2.99 Å"}]}], "unpaired_electrons_tried_in_either_method": [1, 3], "starts": {"HSE06": 2, "r²SCAN": 23}, "largest_force_ev_per_angstrom": 0.016, "relaxed_positions_of_atoms_that_moved_over_0.15_angstrom": {"O2": [6.54, 1.82, 7.66], "O3": [1.21, 6.56, 4.86], "O4": [11.8, 11.06, 11.7], "O5": [7.39, 11.37, 1.38], "O6": [12.3, 0.75, 8.75], "O7": [10.15, 4.21, 5.31], "O8": [5.41, 3.47, 10.47], "O9": [8.99, 2.18, 9.16], "O10": [6.3, 7.41, 3.21], "O11": [2.47, 1.29, 10.39], "O12": [8.17, 2.57, 2.07], "O14": [0.99, 7.98, 7.11], "O15": [2.45, 3.13, 5.23], "O16": [5.38, 5.42, 0.43], "O17": [2.01, 4.71, 7.49], "O18": [4.64, 8.37, 11.41], "O19": [0.05, 5.48, 9.0], "O20": [9.62, 2.08, 4.15], "O21": [4.76, 10.47, 9.53], "O22": [4.47, 3.49, 7.07], "O23": [12.16, 5.02, 3.13], "O24": [9.73, 10.56, 2.96], "O25": [6.73, 8.69, 9.49], "O26": [8.76, 8.98, 7.74], "O27": [11.19, 3.64, 7.58], "O28": [7.63, 3.99, 4.38], "O29": [2.42, 6.41, 12.09], "O30": [4.17, 6.54, 3.95], "O31": [3.61, 4.57, 2.23], "O32": [4.22, 9.25, 4.16], "O33": [3.07, 2.1, 1.56], "O34": [7.48, 9.43, 3.91], "O35": [9.31, 10.72, 5.63], "O36": [11.6, 6.67, 1.0], "O37": [1.9, 7.14, 2.37], "O38": [3.61, 7.64, 6.22], "O39": [11.61, 9.07, 9.7], "O40": [5.65, 2.89, 1.46], "O41": [11.13, 10.33, 7.4], "O42": [11.57, 9.44, 4.6], "O43": [6.75, 11.21, 5.62], "O44": [7.07, 6.84, 7.44], "O45": [1.91, 9.07, 12.42], "O46": [8.55, 6.68, 4.94], "O47": [5.11, 9.82, 1.67], "O48": [6.69, 0.87, 10.14], "O49": [10.69, 4.6, 12.24], "O50": [0.07, 1.55, 5.44], "O51": [2.05, 10.26, 6.81], "O52": [6.79, 5.9, 10.02], "O53": [2.14, 4.08, 10.19], "O54": [2.32, 0.63, 4.3], "O55": [7.93, 6.01, 1.79], "O56": [4.43, 11.81, 6.66], "O57": [9.57, 6.02, 7.65], "O58": [1.4, 3.86, 0.75], "O59": [4.23, 5.64, 9.0], "O60": [4.76, 0.97, 11.79], "O61": [12.06, 10.12, 1.87], "O62": [11.75, 2.68, 10.65], "O63": [12.22, 1.82, 1.71], "O64": [7.89, 4.24, -0.2], "O65": [9.35, 2.01, -0.32], "O66": [2.62, 10.24, 2.32], "O67": [9.26, 10.5, 10.55], "O68": [2.39, 9.02, 9.34], "Te69": [5.95, 12.84, 6.27], "Te70": [7.13, 6.16, 12.36], "Te71": [3.06, 7.52, 0.84], "Te72": [5.29, 7.77, 4.94], "Te73": [11.47, 10.97, 3.49], "Te75": [7.36, 2.3, 0.4], "Te76": [12.13, 6.85, 3.06], "Te77": [4.13, 3.63, 0.65], "Te78": [0.4, 5.36, 12.09], "Te79": [1.2, 2.07, 9.29], "Te80": [7.8, 5.45, 6.06], "Te81": [1.43, 10.65, 0.68], "Te82": [9.15, 3.74, 3.34], "Te83": [11.33, 5.53, 7.24], "Te84": [5.81, 4.61, 9.06], "Te85": [4.69, 1.3, 9.97], "Te86": [1.45, 2.81, 2.39], "Te87": [3.39, 4.55, 5.98], "Te88": [10.75, 9.6, 11.24], "Te89": [10.17, 9.17, 6.35], "Te90": [10.0, 3.47, 10.8], "Te91": [8.08, 7.77, 2.79], "Te92": [1.96, 8.24, 5.47], "Te93": [4.73, 8.6, 9.59], "Te94": [2.17, 5.6, 9.17], "Te95": [10.35, 2.5, 6.12], "Te96": [4.16, 10.83, 3.15], "Te97": [8.11, 7.53, 8.84], "Te98": [8.37, 11.65, 9.07], "Te99": [6.44, 10.08, 0.38], "Te100": [2.12, 1.18, 6.07], "Te101": [5.13, 4.85, 3.56], "W102": [1.07, 9.59, 8.36]}}]}